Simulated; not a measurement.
{"formula": "PdO2", "space_group": "P-3m1", "property": "one free layer's structure and bands, and the energy to peel it off the crystal", "method": {"name": "r²SCAN+rVV10, with HSE06 for the gap that is marked so", "program": "dft", "known_error": "In our tests its exfoliation energies lay within the wide scatter of measurements for three crystals and 35% under the one measurement for a fourth, the gaps of 11 monolayers were on average a fifth narrower than tunnelling spectra give on a substrate (which itself narrows them), and the ionisation energies of three dichalcogenides were within 0.15 eV of the usual values on a substrate, so that with the narrow gaps their affinities came out 0.4 to 0.6 eV too large, while wide-gap BN's ionisation energy was 1.5 eV too small. Those tests were all without HSE06."}, "notes": ["Here k is in the reciprocal vectors of the layer's cell.", "The layer's values leave out spin–orbit coupling.", "The shortest contact between the crystal's layers is O–O.", "The layer was relaxed with about 14 Å of vacuum between its images, keeping its symmetry, and wasn't tested for distortions or unstable vibrations. Its cell is converged to about 0.3% by its stress, with any steps made between relaxations in fixed cells.", "The space group and the ground state are the bulk crystal's, as are the sizes of the errors in the later notes, though their warnings about the method hold for the layer too.", "The remaining notes are on the crystal's structure and ground state.", "In our tests on compounds of Rh, Ir, Pd, Pt or Au with oxygen or a halogen, the gap in r²SCAN+rVV10 was typically 30 to 50% narrower than HSE06's, which may itself be too wide."], "caution": "Some of these results are doubtful; see the notes after them.", "values": {"exfoliation_energy_meV_per_Å2": 26.6, "exfoliation_energy_meV_per_atom": 71, "layer_band_gap_eV": 1.78, "layer_gap_is_direct": false, "layer_least_direct_gap_eV": 2.2, "layer_valence_top_at": "a point near k = (0.06, 0.03)", "layer_conduction_bottom_at": "a point 0.6 of the way from Γ to M", "layer_band_gap_hse06_eV": 3.17, "layer_ionisation_energy_eV": 7.93, "layer_electron_affinity_eV": 6.15, "layer_magnetic_order": "none", "layer_thickness_between_outermost_nuclei_Å": 1.96, "layer_strain_when_freed_percent": -0.5, "layer_spacing_in_the_crystal_Å": 4.14, "shortest_contact_between_layers_Å": 2.82}, "structure": {"free_layer": {"layer_group_in_its_standard_setting": "p-3m1", "cell": {"a": 3.036, "b": 3.036, "gamma": 120.0}, "columns": ["element", "x", "y", "height_Å"], "atoms": [["Pd", 0.0, 0.0, 0.0], ["O", 0.3333, 0.6667, -0.98], ["O", 0.6667, 0.3333, 0.98]], "relaxed_in": "r²SCAN+rVV10"}, "bulk_crystal": {"cell": {"a": 3.05, "c": 4.14}, "sites": [["Pd", "1a", 0, 0, 0], ["O", "2d", "1/3", "2/3", 0.2338]], "relaxed_in": "r²SCAN+rVV10", "starting_structure": "a calculated one from the Alexandria database"}}, "ground_state": {"method": "r²SCAN+rVV10", "program": "dft", "energy_above_hull_meV_per_atom": 32, "magnetic_order": "none"}, "notes_on_the_results": {"notes": ["Where the edges lie is less sure than the gap, since other valleys may come close.", "In HSE06, by the DFT code, at the same positions and without spin–orbit coupling, the layer's gap is 3.17 eV, indirect by 0.38 eV. The crystal's gap in HSE06 is 2.46 eV.", "The remaining notes are on the crystal's structure and ground state.", "The crystal lies 32 meV per atom above another structure of this formula, one built by analogy with a form of PtO₂, in space group Pnnm."]}, "run_times": {"this_property": ["r²SCAN+rVV10 single point, 7 runs (3 atoms): from 3 s to 6 s (both of those: 448 k-points) on 4 vCPUs (AMD EPYC), summing to 33 s.", "r²SCAN+rVV10 relaxation in a fixed cell, 3 runs (3 atoms, 64 k-points, cell with vacuum, 4 steps): 5 s each on 4 vCPUs (AMD EPYC), summing to 15 s.", "r²SCAN+rVV10 single point with band energies, 3 runs (3 atoms, 64 k-points, cell with vacuum): from 5 s (bands at 12 k-points) to 8 s (bands at 72 k-points) on 4 vCPUs (AMD EPYC), summing to 19 s.", "HSE06 single point with band energies, 2 runs (3 atoms, bands at 4 k-points): 10 s (525 k-points) and 12 s (128 k-points, cell with vacuum) on 16 vCPUs (AMD EPYC).", "Together these used 10 vCPU-minutes."]}}